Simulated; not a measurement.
{"formula": "FeB4", "space_group": "Pnnm", "property": "relaxed structure and formation energy", "method": {"name": "r²SCAN", "program": "dft", "known_error": "On magnetic metals in our tests, it missed measured formation enthalpies by 0.08 eV per atom and volumes by 2% on average."}, "notes": ["A learned potential took the relaxation's first steps, and DFT finished it. No distortion of lower symmetry was looked for, except any that an order of spins or orbitals brings, so the crystal may be unstable against one.", "The hull is built from a list of measured and predicted phases of these elements, in the same method. Most of those were relaxed by a learned potential and then loosely by DFT, which in a few left the potential's cell as it was.", "In our tests the cohesive energies of 22 transition metals missed by 0.4 eV per atom on average, and a compound carries its elements' errors in proportion.", "The states at the Fermi level are averaged over about 0.1 eV.", "A label such as B1 counts that element's sites, in the structure's order.", "The measured crystal that matches it was made under high pressure, and may be only metastable at normal pressure.", "The formation energy is relative to ferromagnetic bcc Fe and α-rhombohedral B.", "r²SCAN puts the magnetic metals Cr, Fe and Co too low in energy beside many of their compounds, so one that has been made can seem unstable, most of all where that element is among its competing phases. In our tests, the formation energies of CoSb, Co₂P, Zr₂Co, HfCo₂, FeGe, FeSi and Cr₃Si lay about 0.1 to 0.2 eV per atom above measured ones, but those of Pt's alloys with Cr or Fe (CrPt₃, FePt, FePt₃ and Fe₃Pt) lay about as far below."], "caution": "Some of these results are doubtful; see the notes after them.", "structure": {"cell": {"a": 4.515, "b": 5.251, "c": 2.997}, "sites": [["Fe", "2a", 0, 0, 0], ["B", "4g", 0.1618, 0.3731, 0], ["B", "4g", 0.2478, 0.6874, 0]], "relaxed_in": "r²SCAN", "before_relaxation": {"source": "a measured one from the Crystallography Open Database", "space_group": "Pnnm", "cell": {"a": 4.579, "b": 5.298, "c": 2.999}, "sites": [["Fe", "2a", 0, 0, 0], ["B", "4g", 0.1589, 0.3737, 0], ["B", "4g", 0.2487, 0.6877, 0]]}}, "values": {"formation_energy_eV_per_atom": -0.092, "energy_above_hull_meV_per_atom": 14, "cohesive_energy_eV_per_atom": 5.98, "band_gap_eV": 0.0, "states_at_fermi_level_per_eV_per_atom": 0.29, "unenhanced_sommerfeld_coefficient_mJ_per_K2_per_mol_of_atoms": 0.68, "density_g_per_cm3": 4.63, "volume_Å3_per_atom": 7.11, "magnetic_order": "ferromagnetic", "kind_of_order_is_decided_in_this_method": false, "net_moment_μB_per_formula_unit": 0.18, "dimensions_of_bonding": 3, "is_polar": false, "nearest_neighbours_Å": {"B–B": 1.7, "Fe–B": 1.99}, "neighbours": {"Fe": "12 B at 1.99 to 2.24 Å", "B1": "5 B at 1.70 to 1.98 Å and 3 Fe (1 at 2.09 and 2 at 2.24 Å)", "B2": "4 B (1 at 1.70, 2 at 1.83 and 1 at 1.88 Å) and 3 Fe (1 at 1.99 and 2 at 2.12 Å)"}, "shortest_distances_of_other_pairs_Å": {"Fe–Fe": 3.0}, "lowest_mixture_of_other_formulas": [{"formula": "B", "share_of_atoms": 0.6}, {"formula": "FeB", "space_group": "Cmcm", "share_of_atoms": 0.4, "formation_energy_eV_per_atom": -0.265, "structure_is_from": "the Materials Project"}], "energy_above_that_mixture_meV_per_atom": 14}, "measured": ["Measured at an unlisted temperature: a = 4.579 Å, b = 5.298 Å and c = 2.999 Å (Gou et al., Physical Review Letters, 2013; COD 1512396). That crystal was made under high pressure. The relaxed volume is 2.3% smaller. In the measured cell, the relaxed fractional coordinates put every atom within 0.02 Å of its measured place.", "The measured bulk modulus is 252 GPa, at room temperature, by x-ray diffraction under pressure, on a single crystal (Gou et al., arXiv:1304.5106, 2013).", "The measured slope of the bulk modulus with pressure is 3.5, at room temperature, by x-ray diffraction under pressure, on a single crystal (Gou et al., arXiv:1304.5106, 2013).", "The measured superconducting critical temperature is 2.9 K, by magnetic susceptibility, on small phase-pure samples (Gou et al., arXiv:1304.5106, 2013).", "The measured Sommerfeld coefficient is 10.2 mJ/K² per mole of formula units, from the specific heat (quoted by Gou et al., arXiv:1312.6982, 2013).", "Measured: Sommerfeld coefficient 2.04 mJ/(K² mol of atoms) (from the specific heat).", "Measured: volume 7.28 Å³/atom (diffraction)."], "notes_on_the_results": {"notes": ["Another structure of this formula, one built by analogy with a form of MnB₄, in space group Immm, lies 26 meV per atom above the crystal.", "The relaxed crystal is itself among the listed phases, one from the Materials Project, and the Materials Project or the COD lists a sample in its space group.", "The magnetic order is undecided, since the lowest states are too close to rank with confidence. DFT often gives a metal weak moments that the real one lacks, so this one's may not be real.", "Its electrons could fill whole bands, but these overlap the next by at least 0.99 eV."]}, "run_times": {"relaxation_and_ground_state": ["r²SCAN single point, 10 runs (10 atoms): from 4 s (648 k-points, light settings) to 74 s (560 k-points, spin-polarised, light settings) on 4 vCPUs, summing to 4.1 min.", "r²SCAN single point, 15 runs (spin-polarised): from 12 s (10 atoms, 686 k-points, light settings) to 2.7 min (20 atoms, 324 k-points, light settings) on 16 vCPUs, summing to 12 min.", "r²SCAN relaxation, 3 runs (10 atoms, spin-polarised): from 53 s (540 k-points, 5 steps) to 1.7 min (450 k-points, 10 steps) on 16 vCPUs (AMD EPYC), summing to 4.0 min.", "r²SCAN single point with band energies (10 atoms, 1,232 k-points, bands at 490 k-points, spin-polarised): 43 s on 16 vCPUs (AMD EPYC).", "Together these used 4.8 vCPU-hours."]}}